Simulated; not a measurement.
{"formula": "V3CrPt12", "space_group": "P4/mmm", "property": "magnetocrystalline anisotropy and orbital moments", "method": {"name": "r²SCAN with spin–orbit coupling, in the projected form, by second variation, summed by tetrahedra", "program": "dft", "known_error": "On 20 ferromagnetic metals in our tests, given their measured structures and orders, it had the measured easy direction for 16 and the anisotropy constant within a factor of two for 10, but another order can reverse its sign. r²SCAN has no unique form for spins that can tilt. On 60 random magnets with small cells, in the DFT code but with smearing, older PAW data and coarser k-meshes, the spin–orbit part in its multicollinear form, which we trust less, differed from the projected form's by a median of 21%, and had the other sign for 6. In the projected form, second variation came within 10% of self-consistent runs for 56 of the 58 of those that had both."}, "notes": ["With so heavy an element, second variation can be a third off a self-consistent result.", "The anisotropy is for 0 K, and includes the dipolar energy. We haven't tested the orbital moments against measurements.", "An element's sites are numbered as they come in the structure.", "The remaining notes are on the crystal's structure and ground state.", "r²SCAN can give a metal moments that are too large, or that the real one lacks, and can choose the wrong order."], "values": {"anisotropy_constant_MJ_per_m3": -0.55, "anisotropy_energy_meV_per_magnetic_atom": -0.2, "easy_plane_at_right_angles_to": "c", "direction_is_clear_of_the_k_point_error": true, "field_that_turns_it_out_of_the_plane_T": 4.0, "spin_magnetisation_T": 0.35, "orbital_moments_μB": {"spins along c": {"V1": 0.021, "V2": 0.031, "Cr": 0.076, "Pt1": 0.031, "Pt2": 0.073, "Pt3": 0.048, "Pt4": 0.052, "Pt5": 0.055}, "spins along [110]": {"V1": 0.011, "V2": 0.038, "Cr": 0.079, "Pt1": 0.054, "Pt2": 0.063, "Pt3": 0.053, "Pt4": 0.043, "Pt5": 0.058}}}, "structure": {"cell": {"a": 3.895, "c": 15.597}, "sites": [["V", "1a", 0, 0, 0], ["V", "2g", 0, 0, 0.2525], ["Cr", "1b", 0, 0, 0.5], ["Pt", "1c", 0.5, 0.5, 0], ["Pt", "1d", 0.5, 0.5, 0.5], ["Pt", "2h", 0.5, 0.5, 0.2489], ["Pt", "4i", 0, 0.5, 0.1247], ["Pt", "4i", 0, 0.5, 0.3726]], "relaxed_in": "r²SCAN", "starting_structure": "a calculated one from the Alexandria database"}, "ground_state": {"method": "r²SCAN", "program": "dft", "energy_above_hull_meV_per_atom": 0, "magnetic_order": "ferromagnetic"}, "notes_on_the_results": {"notes": ["Spin–orbit coupling is added to the collinear state by second variation. In r²SCAN the spin moments within atomic spheres are V1 1.63, V2 1.55, Cr 3.28, Pt1 −0.13, Pt2 −0.11, Pt3 −0.13, Pt4 −0.11, Pt5 −0.10 μB. The magnetic atoms are taken to be those of V1, V2 and Cr.", "The spins lie in the plane at right angles to c. Along c they cost 0.205 meV per magnetic atom more, so K = −0.55 MJ/m³, to within about 0.10 from the k-points and how they are summed.", "In meV per magnetic atom, the energy along [110] less that along c is made of −0.197 from spin–orbit coupling in second variation with smearing, −0.005 from removing the smearing and −0.003 from the dipolar fields between the atoms (without a sample's shape). Half the change in each element's spin–orbit energy is V −0.012, Cr −0.002, Pt −0.030. That splits what two elements cause together equally between them, and would add up to the first part if second order were exact. Here the shares add up to −0.044, which is far from it, so they are at best a rough guide to which element causes the anisotropy.", "Orbital moments are means over a site's atoms, projected on orthogonalised (Löwdin) atomic orbitals, in second variation, and positive where parallel to the atom's spin.", "As a magnet it has no easy axis, and so no magnetic hardness.", "The dipolar part is summed over the spin density of the run without spin–orbit coupling. It leaves out each atom's field on itself, taking an atom to be all the points that lie nearest to it.", "In its projected form, r²SCAN sees the spin density only along the direction that is being tested, so a tilt of the spins away from that direction has no exchange field.", "By the DFT code's own check, second variation's spin–orbit part may be off even in sign, through terms of higher order in the coupling or too coarse a k-mesh.", "The finest k-mesh has 5,400 points. The directions' energies are summed on it by tetrahedra, which have no smearing but converge more slowly with the k-mesh. The density, the spin and orbital moments and the elements' shares have a Gaussian smearing of 0.1 eV. The PAW data and the cutoff, of 627 eV, are the defaults of the DFT code."]}, "run_times": {"this_property": ["r²SCAN single point (16 atoms, 200 k-points, spin-polarised): 82 s on 8 vCPUs (Intel Xeon).", "NumPy and SciPy, dipolar sum over the spin density: 15 s on 8 vCPUs (Intel Xeon).", "r²SCAN single point with force-theorem magnetic anisotropy, continued from the converged state, 2 runs (16 atoms, 200 k-points, spin-polarised): 11 min (1,600-point k-mesh for the non-self-consistent bands) and 22 min (5,400-point k-mesh for the non-self-consistent bands) on 8 vCPUs (Intel Xeon).", "Together these used 4.6 vCPU-hours."]}}